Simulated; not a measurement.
{"material": "amorphous Mg₀.₇Tb₀.₃O₁.₁₅ on GaN", "family": "amorphous insulators on GaN and silicon carbide", "design": {"channel": "GaN", "host": "Mg", "guest": "Tb", "share": 0.3, "nitrogen": 0}, "what": "one cell of amorphous Mg₀.₇Tb₀.₃O₁.₁₅", "formula": "Mg38Tb16O62", "method": "Quenched from the melt with the learned potential PET-MAD, which also gave the vibrations, and relaxed with its cell in r²SCAN (our DFT code). The gap with vibrations is from one snapshot, so its difference from the gap at rest is noisy. A gap is at Γ. It passes over one filled level for every 20 anions, and up to as many empty ones that are spread over fewer than ten atoms. The optical permittivity is from r²SCAN in VASP.", "check_against_measurements": {"summary": "Barriers for holes were compared with 18 photoemission values from three groups, mostly of simple oxides on GaN. A change of insulator within one group's values was 0.63 eV off, against 1.03 eV for predicting no change, but among the metal oxides alone it was hardly better than predicting no change. Barriers for electrons failed the same check (1.6 eV off, no better than no change), and oxynitrides, the interface's own dipole and the other properties are unchecked.", "properties": {"barrier for holes": {"bar": "missed, with an error in a change of 0.63 eV, where 0.5 was allowed and predicting no change gives 1.03", "least_change_taken_as_resolved": "0.65 eV"}}, "failed": {"barrier for electrons": "an error in a change of 1.63 eV, against a bar of 0.50 and 1.60 for predicting no change"}}, "known_limit": "Against 12 measured cases on GaN and SiC, ten of this method's conduction edges were within about 0.8 eV, as often high as low. MgO's was about 3 eV too low, and that of an oxide of Al and Ti 1.5 eV too high. So a change in the barrier for electrons between insulators was no better than predicting none. Where our DFT code holds a lanthanide's 4f shell in the core, it uses pslibrary's PAW files with an added f projector. That projector was set by agreement with VASP, so a repeat in VASP isn't wholly independent.", "caveats": ["The learned potential treated Tb as Y. DFT has Tb with its 4f shell in the core, so the edges leave out any 4f levels.", "By our own rule, a cell is partly crystallised if its cations' strongest Bragg peak is over half a perfect crystal's. Glassy ones have 0.15 to 0.4 of it, and some lie between.", "The hybrid's gaps of these glasses can miss those of real films by about 2 eV either way. Silica's is 9.9 eV against a measured 8.9 (Afanas'ev and Stesmans, 2000), and MgO's barriers on GaN are 2.3 eV for holes and 0.1 for electrons, against a measured 1.2 and 2.8 (Supardan and colleagues, 2019)."], "quench_ps": 14.1, "partly_crystallised": false, "density_g_cm3": 4.868, "optical_permittivity_zz": 3.234, "gap_ev": {"r2scan": 3.414, "hse06": 4.364, "dielectric_dependent_pbe0": 5.635, "dielectric_dependent_pbe0_with_vibrations": 5.329}, "cations": {"Mg": {"anions_around": 4.5, "median_bond_angstrom": 2.015}, "Tb": {"anions_around": 6.0, "median_bond_angstrom": 2.285}}, "largest_force_left_ev_angstrom": 0.022, "structure_from_learned_potential": {"lattice_angstrom": [[11.486, 0.0, 0.0], [0.0, 11.486, 0.0], [0.0, 0.0, 11.486]], "sites_fractional": [["O", 0.5968, 0.4426, 0.9944], ["O", 0.1458, 0.909, 0.4092], ["O", 0.9952, 0.5518, 0.1496], ["O", 0.408, 0.169, 0.4418], ["O", 0.4005, 0.3291, 0.9235], ["O", 0.8406, 0.3486, 0.628], ["Tb", 0.4518, 0.4104, 0.1036], ["Mg", 0.4362, 0.9377, 0.6517], ["Tb", 0.0614, 0.6032, 0.6938], ["Tb", 0.742, 0.975, 0.3238], ["O", 0.5283, 0.8134, 0.1134], ["O", 0.6557, 0.2916, 0.4668], ["O", 0.5403, 0.3392, 0.2569], ["O", 0.3387, 0.4923, 0.4816], ["Mg", 0.3829, 0.3254, 0.5306], ["O", 0.5418, 0.638, 0.377], ["Mg", 0.5994, 0.5713, 0.8909], ["Mg", 0.74, 0.4381, 0.0827], ["Tb", 0.7137, 0.8921, 0.7405], ["Tb", 0.1767, 0.1064, 0.4698], ["O", 0.1802, 0.237, 0.7814], ["Mg", 0.1651, 0.2556, 0.2064], ["Tb", 0.2442, 0.4055, 0.8453], ["Mg", 0.7092, 0.6212, 0.681], ["Mg", 0.8538, 0.6775, 0.9123], ["Tb", 0.2499, 0.8564, 0.2556], ["Mg", 0.8636, 0.9479, 0.0185], ["O", 0.1919, 0.5104, 0.9915], ["O", 0.8798, 0.6276, 0.6524], ["Mg", 0.0565, 0.8066, 0.0493], ["Mg", 0.1816, 0.4255, 0.4563], ["Mg", 0.3788, 0.6086, 0.355], ["Tb", 0.5728, 0.1461, 0.5778], ["O", 0.286, 0.0764, 0.9071], ["Tb", 0.0431, 0.2929, 0.6595], ["Tb", 0.0878, 0.1334, 0.923], ["Mg", 0.3064, 0.6153, 0.5985], ["O", 0.7344, 0.7836, 0.3159], ["O", 0.3844, 0.8328, 0.391], ["O", 0.2283, 0.7449, 0.0749], ["Mg", 0.9059, 0.0076, 0.5862], ["O", 0.6572, 0.4784, 0.7609], ["Mg", 0.6653, 0.2264, 0.2917], ["O", 0.2194, 0.8053, 0.8104], ["O", 0.0826, 0.1279, 0.2971], ["Mg", 0.8313, 0.2552, 0.4805], ["Tb", 0.9148, 0.1925, 0.2046], ["O", 0.7139, 0.5677, 0.198], ["O", 0.5121, 0.0958, 0.021], ["Mg", 0.2557, 0.8435, 0.5331], ["Mg", 0.3614, 0.1835, 0.0116], ["Mg", 0.0067, 0.9611, 0.3116], ["Mg", 0.3814, 0.7558, 0.789], ["O", 0.5467, 0.9603, 0.5187], ["O", 0.8692, 0.0077, 0.1807], ["O", 0.8424, 0.5089, 0.9595], ["O", 0.806, 0.1464, 0.3571], ["Mg", 0.656, 0.3962, 0.6081], ["O", 0.3984, 0.7623, 0.6181], ["O", 0.698, 0.7141, 0.8498], ["Mg", 0.3962, 0.7037, 0.0712], ["Mg", 0.5251, 0.7759, 0.4936], ["O", 0.2597, 0.5688, 0.755], ["O", 0.1366, 0.4065, 0.2919], ["O", 0.7136, 0.5377, 0.5243], ["O", 0.2216, 0.6693, 0.3232], ["Mg", 0.4427, 0.9982, 0.3891], ["Mg", 0.8825, 0.4906, 0.5277], ["Tb", 0.8737, 0.6937, 0.2064], ["O", 0.8897, 0.9158, 0.4412], ["O", 0.4582, 0.6687, 0.9194], ["O", 0.6916, 0.2482, 0.855], ["O", 0.3902, 0.5722, 0.1793], ["Mg", 0.0152, 0.5109, 0.9748], ["O", 0.6695, 0.7691, 0.6016], ["Mg", 0.4532, 0.0271, 0.877], ["O", 0.3545, 0.0187, 0.2349], ["Mg", 0.2035, 0.6687, 0.9091], ["O", 0.7465, 0.0648, 0.6466], ["O", 0.051, 0.463, 0.5566], ["Mg", 0.291, 0.1179, 0.7341], ["O", 0.0562, 0.2363, 0.0752], ["O", 0.0414, 0.8138, 0.2241], ["O", 0.75, 0.2613, 0.1267], ["Tb", 0.8311, 0.3798, 0.8192], ["O", 0.8672, 0.7821, 0.0432], ["Mg", 0.7951, 0.1264, 0.7976], ["O", 0.3255, 0.2658, 0.155], ["O", 0.2144, 0.2803, 0.5436], ["Mg", 0.9796, 0.4758, 0.3045], ["O", 0.0285, 0.685, 0.892], ["Mg", 0.547, 0.3379, 0.8256], ["O", 0.5045, 0.3223, 0.6527], ["O", 0.8547, 0.389, 0.3675], ["O", 0.9411, 0.6297, 0.39], ["O", 0.9397, 0.2057, 0.8186], ["O", 0.5789, 0.0708, 0.2755], ["Mg", 0.0555, 0.8573, 0.8096], ["Mg", 0.4973, 0.9843, 0.1479], ["Mg", 0.0866, 0.7275, 0.4047], ["Mg", 0.5775, 0.7979, 0.9454], ["O", 0.0262, 0.9514, 0.9542], ["Mg", 0.6714, 0.1593, 0.0018], ["O", 0.0016, 0.1417, 0.5497], ["O", 0.4606, 0.0946, 0.7233], ["Tb", 0.1872, 0.5612, 0.1754], ["O", 0.7428, 0.0104, 0.916], ["O", 0.5104, 0.882, 0.8125], ["Tb", 0.8232, 0.744, 0.4954], ["Tb", 0.6543, 0.4755, 0.3589], ["Mg", 0.605, 0.7056, 0.2347], ["O", 0.9098, 0.8877, 0.7122], ["O", 0.157, 0.7036, 0.5602], ["Mg", 0.4273, 0.1943, 0.2729], ["O", 0.2728, 0.9996, 0.606], ["O", 0.0343, 0.4392, 0.8101]]}, "structure_after_r2scan": {"lattice_angstrom": [[11.444, 0.022, 0.012], [0.022, 11.509, 0.016], [0.012, 0.016, 11.548]], "sites_fractional": [["O", 0.598, 0.4415, 0.9931], ["O", 0.1456, 0.9076, 0.4107], ["O", 0.9955, 0.5524, 0.1496], ["O", 0.4057, 0.1682, 0.4414], ["O", 0.4008, 0.3267, 0.9242], ["O", 0.8391, 0.3487, 0.627], ["Tb", 0.4511, 0.4114, 0.1027], ["Mg", 0.4388, 0.9366, 0.6508], ["Tb", 0.0616, 0.6037, 0.6951], ["Tb", 0.74, 0.9755, 0.3248], ["O", 0.527, 0.815, 0.1133], ["O", 0.6533, 0.2941, 0.4659], ["O", 0.5394, 0.3393, 0.2557], ["O", 0.3392, 0.4932, 0.4803], ["Mg", 0.3828, 0.3262, 0.5302], ["O", 0.5416, 0.6389, 0.3788], ["Mg", 0.6, 0.5711, 0.8915], ["Mg", 0.7401, 0.4395, 0.0831], ["Tb", 0.7158, 0.8915, 0.7421], ["Tb", 0.1804, 0.1076, 0.4686], ["O", 0.181, 0.2336, 0.7798], ["Mg", 0.1658, 0.2537, 0.2064], ["Tb", 0.2446, 0.404, 0.8429], ["Mg", 0.7081, 0.6214, 0.6807], ["Mg", 0.8536, 0.6766, 0.9154], ["Tb", 0.2478, 0.8564, 0.2542], ["Mg", 0.8629, 0.9485, 0.0196], ["O", 0.1943, 0.5095, 0.9903], ["O", 0.8786, 0.6277, 0.6526], ["Mg", 0.0558, 0.8062, 0.0498], ["Mg", 0.181, 0.4271, 0.4564], ["Mg", 0.3782, 0.6127, 0.3554], ["Tb", 0.5731, 0.1461, 0.5752], ["O", 0.2886, 0.0746, 0.9081], ["Tb", 0.0433, 0.292, 0.6585], ["Tb", 0.0888, 0.1319, 0.9231], ["Mg", 0.3078, 0.6147, 0.5979], ["O", 0.7325, 0.7832, 0.3178], ["O", 0.3846, 0.8305, 0.3896], ["O", 0.227, 0.7435, 0.0738], ["Mg", 0.9064, 0.0086, 0.5858], ["O", 0.6556, 0.4795, 0.7606], ["Mg", 0.6651, 0.2276, 0.2901], ["O", 0.2182, 0.8025, 0.8088], ["O", 0.0839, 0.1254, 0.2961], ["Mg", 0.8295, 0.2582, 0.4792], ["Tb", 0.9149, 0.1931, 0.2053], ["O", 0.7123, 0.5694, 0.1967], ["O", 0.5135, 0.0961, 0.0213], ["Mg", 0.2543, 0.8431, 0.5356], ["Mg", 0.362, 0.1827, 0.0121], ["Mg", 0.0067, 0.9619, 0.3142], ["Mg", 0.3815, 0.7548, 0.7882], ["O", 0.5475, 0.9596, 0.5156], ["O", 0.8659, 0.01, 0.1805], ["O", 0.8431, 0.5088, 0.9606], ["O", 0.8052, 0.1477, 0.3589], ["Mg", 0.6548, 0.3974, 0.608], ["O", 0.3997, 0.7618, 0.6181], ["O", 0.6987, 0.7137, 0.8519], ["Mg", 0.3958, 0.7044, 0.0712], ["Mg", 0.5257, 0.7755, 0.4932], ["O", 0.2629, 0.5681, 0.7538], ["O", 0.136, 0.4043, 0.2933], ["O", 0.7122, 0.5386, 0.5252], ["O", 0.2197, 0.669, 0.3212], ["Mg", 0.4417, 0.9967, 0.3881], ["Mg", 0.8818, 0.492, 0.5282], ["Tb", 0.8729, 0.6948, 0.2073], ["O", 0.8889, 0.9178, 0.442], ["O", 0.4582, 0.6686, 0.9203], ["O", 0.6908, 0.2475, 0.855], ["O", 0.3935, 0.5751, 0.1805], ["Mg", 0.0165, 0.5104, 0.9745], ["O", 0.668, 0.7696, 0.6032], ["Mg", 0.4576, 0.0279, 0.8768], ["O", 0.3534, 0.0196, 0.2359], ["Mg", 0.2044, 0.668, 0.9102], ["O", 0.7468, 0.0646, 0.6469], ["O", 0.0507, 0.4641, 0.5575], ["Mg", 0.2931, 0.1151, 0.735], ["O", 0.0582, 0.2369, 0.0746], ["O", 0.0401, 0.8172, 0.2237], ["O", 0.7496, 0.2624, 0.126], ["Tb", 0.8307, 0.3797, 0.8192], ["O", 0.8668, 0.7829, 0.0431], ["Mg", 0.794, 0.1262, 0.7973], ["O", 0.326, 0.2648, 0.155], ["O", 0.2142, 0.2827, 0.5431], ["Mg", 0.9795, 0.4768, 0.3049], ["O", 0.0282, 0.6835, 0.8934], ["Mg", 0.5466, 0.3379, 0.8257], ["O", 0.5033, 0.3222, 0.6531], ["O", 0.8538, 0.3904, 0.3663], ["O", 0.9421, 0.6299, 0.3902], ["O", 0.9393, 0.2047, 0.8187], ["O", 0.5772, 0.073, 0.2748], ["Mg", 0.0546, 0.8559, 0.8109], ["Mg", 0.4961, 0.9858, 0.1478], ["Mg", 0.087, 0.7276, 0.4059], ["Mg", 0.5769, 0.7979, 0.9458], ["O", 0.0256, 0.9506, 0.9537], ["Mg", 0.6719, 0.1611, 0.0018], ["O", 0.0041, 0.1405, 0.549], ["O", 0.4632, 0.0925, 0.7227], ["Tb", 0.1889, 0.5571, 0.1756], ["O", 0.7428, 0.0099, 0.9158], ["O", 0.5103, 0.8809, 0.8129], ["Tb", 0.8232, 0.7455, 0.4962], ["Tb", 0.6527, 0.4763, 0.359], ["Mg", 0.6023, 0.7062, 0.2361], ["O", 0.912, 0.886, 0.7097], ["O", 0.1584, 0.7016, 0.5591], ["Mg", 0.4275, 0.1943, 0.2734], ["O", 0.2745, 0.9987, 0.6062], ["O", 0.0356, 0.4383, 0.8102]]}, "run_times": ["r²SCAN and HSE06 on the channel's crystal in our DFT code (4 atoms): 11 s on 16 vCPUs (Intel Xeon).", "melt, quench and vibrations of the glass with PET-MAD, 6 runs (116 atoms): 1,697 to 2,858 s each on 4 vCPUs (AMD EPYC).", "r²SCAN relaxation of the glass in our DFT code, 6 runs (116 atoms): 126 to 514 s each on 16 vCPUs (Intel Xeon).", "levels of the glass in our DFT code, once with HSE06 and twice with dielectric-dependent PBE0, 6 runs (116 atoms): 376 to 1,249 s each on 16 vCPUs (Intel Xeon).", "melt and quench of the insulator on the channel with PET-MAD, 10 runs (306 atoms): 1,221 to 1,643 s each on 16 vCPUs (AMD EPYC, Intel Xeon).", "r²SCAN relaxation of the stack in our DFT code, 10 runs (396 atoms): 517 to 2,333 s each on 16 vCPUs (Intel Xeon)."]}